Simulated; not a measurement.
{"formula": "Ca2AgIn", "space_group": "Pmma", "property": "plasma frequency and Fermi velocity", "method": {"name": "r²SCAN", "program": "The DFT code and BoltzTraP2 26.3.1", "known_error": "In our tests on 28 metals, its plasma frequencies missed the measured ones by 13% in the median and were mostly too high, most of all in the magnets Fe and FeSn, at 1.7 and 2.6 times the measured."}, "notes": ["BoltzTraP2 interpolated the bands from 414 irreducible k-points. The sums over the Fermi surface are at 300 K, without spin–orbit coupling. The plasma frequency is Drude's, unscreened. All electrons are taken to have one mean free path λ, which isn't calculated. Correlations that make electrons heavier are left out."], "structure": {"cell": {"a": 5.318, "b": 3.761, "c": 10.65}, "sites": [["Ca", "2e", 0.25, 0, 0.1213], ["Ca", "2e", 0.25, 0, 0.6398], ["Ag", "2f", 0.25, 0.5, 0.8808], ["In", "2f", 0.25, 0.5, 0.3844]], "relaxed_in": "r²SCAN", "starting_structure": "a calculated one from the Alexandria database"}, "values": {"plasma_frequency_eV": 5.28, "rms_fermi_velocity_1e5_m_per_s": 7.14, "resistivity_times_mean_free_path_1e-16_ohm_m2": 13.9, "lowest_plasma_frequency_eV": 5.12, "highest_plasma_frequency_eV": 5.4, "resistivity_times_mean_free_path_along_best_axis_1e-16_ohm_m2": 11.9, "resistivity_times_mean_free_path_along_worst_axis_1e-16_ohm_m2": 15.2}, "ground_state": {"method": "r²SCAN", "program": "dft", "energy_above_hull_meV_per_atom": 19, "magnetic_order": "none"}, "notes_on_the_results": {"notes": ["The plasma frequency is 5.40 eV along c, 5.31 along b and 5.12 along a, with a root mean square of 5.28. On their own k-mesh, these sums have 0.56 states per eV and atom at the Fermi level.", "The resistivity times λ is 11.9 × 10⁻¹⁶ Ω m² along b, 15.0 along c and 15.2 along a, with a harmonic mean of 13.9."]}, "run_times": {"this_property": ["r²SCAN single point with band energies (8 atoms, 216 k-points, bands at 70 k-points): 22 s on 4 vCPUs (AMD EPYC).", "r²SCAN single point with band energies, 4 runs (8 atoms, 216 k-points): from 10 s (bands at 175 k-points) to 13 s (bands at 320 k-points) on 16 vCPUs (AMD EPYC), summing to 46 s.", "BoltzTraP2, band interpolation and Boltzmann transport, 3 runs (8 atoms, 6 bands): from 10 s (70 irreducible k-points) to 10 s (414 irreducible k-points) on 4 vCPUs (Intel Xeon), summing to 30 s.", "Together these used 16 vCPU-minutes."]}}